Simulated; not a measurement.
{"formula": "Zn3BeSe4", "space_group": "I-42m", "property": "point defect", "of": {"defect": "Al on Zn's site", "site": ["Zn", "4d", 0, 0.5, 0.25]}, "method": {"name": "HSE06 supercell at one k-point, with the atoms held where r²SCAN left them after a search in PBEsol, and corrected for its size", "program": "VASP 6.6.1, with our DFT code for the band gap and the permittivities, and pydefect 0.10.1 for the correction"}, "notes": ["Only the nearest neighbours are listed, so longer bonds may be left out.", "The remaining notes are on the crystal's structure and ground state.", "The gap in r²SCAN is typically 20 to 30% too narrow, by our tests."], "caution": "Some of these results are doubtful; see the notes after them.", "structure": {"cell": {"a": 5.542, "c": 11.049}, "sites": [["Zn", "2a", 0, 0, 0], ["Zn", "4d", 0, 0.5, 0.25], ["Be", "2b", 0, 0, 0.5], ["Se", "8i", 0.2342, 0.2342, 0.3815]], "relaxed_in": "r²SCAN", "starting_structure": "a calculated one from the Alexandria database"}, "values": {"host_band_gap_eV": 2.98, "stable_charges": [1, 0], "transition_levels": [{"charges": "+1/0", "above_valence_band_eV": 2.95, "below_conduction_band_eV": 0.03, "kind": "shallow donor"}]}, "ground_state": {"method": "r²SCAN", "program": "our DFT code", "energy_above_hull_meV_per_atom": 10, "magnetic_order": "none"}, "notes_on_the_results": {"notes": ["Charges from +1 to −3 were calculated, in a supercell of 48 atoms whose images lie 10.4 Å apart. There, at one mean-value k-point, away from Γ, VASP relaxed 19 defect structures with PBEsol, and then, with r²SCAN, the best at each charge that the defect held. A relaxation stops, often at its first step in the second functional, once it is predicted to gain under 4 meV more in the first or 8 meV in the second, and that gain is counted. One that runs out of steps may have up to 50 meV left. The size correction (after Kumagai and Oba) uses a static permittivity of 9.0 to 9.1 by axis. Of two sites it is on the one that is lowest at a charge of +1, by 0.06 eV in PBEsol. Its other charges were started only there, and on another site its levels may differ.", "VASP then ran HSE06 on three of the defect's structures and on the perfect cell, with the atoms held. Those are the states that were stable in r²SCAN or might become so, and the hybrid hasn't tested any other charge. The valence-band top is the perfect cell's highest level, moved by r²SCAN's step from its k-point to the true top, and the gap of 3.0 eV is HSE06's by our DFT code.", "As the Fermi level rises through the gap, the defect's charge goes from +1 to 0. (+1/0) is shallow: no deeper state of its electron was found, and a hydrogen-like model with a calculated band mass of 0.17 free-electron masses binds it by roughly 0.028 eV. No negative state was found to be stable in the gap (though the crossing (+1/−1) lies only 0.05 eV inside the conduction band).", "Counting from the valence-band top, the study from r²SCAN's energies, in the same gap, has (+1/−1) at 2.92 eV.", "At a charge of +1, it has 4 Se at 2.39 Å, where Zn had 4 Se at 2.44 Å.", "A shallow level's depth isn't the hybrid's own, since the model takes its mass and permittivity from the study in r²SCAN. HSE06 often makes so wide a gap too narrow, by a few tenths of an eV or, in the widest, by over 2 eV, so levels may lie further from one edge or both than is given, and one just inside the true gap may be missed."], "on_the_method": {"known_error": "Twenty donors' levels were 0.13 eV from measured ones on average, but the eight deeper than 0.1 eV were 0.3 off and the worst 1.2."}}, "run_times": {"this_property": ["Our DFT code, r²SCAN single point (8 atoms, 75 k-points): 7 s on 4 vCPUs (AMD EPYC).", "Our DFT code, HSE06 single point (8 atoms, 75 k-points): 23 s on 16 vCPUs (AMD EPYC).", "Our DFT code, r²SCAN single point with band energies (8 atoms, 147 k-points, bands at 4 k-points): 8 s on 4 vCPUs (AMD EPYC).", "Our DFT code, r²SCAN DFPT Γ-point phonons, permittivity and Born charges with their ground state (8 atoms, 5×5×5 k-mesh, further k-points of its own for the field's response): 26 s on 16 vCPUs (AMD EPYC).", "pydefect, finite-size charge corrections, 25 runs: 2 to 4 s each on 4 vCPUs (AMD EPYC), summing to 58 s.", "Its runs, timed or not, include those on the perfect crystal, and the semilocal search for the defect's structures."]}}